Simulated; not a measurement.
{"formula": "Tl2UGeTe4", "space_group": "P2/m", "property": "band gap", "method": {"name": "HSE06, without phonons or spin–orbit coupling", "program": "dft", "known_error": "We have no test on such magnets, and in our tests on four magnetic dioxides of actinides HSE06 missed the measured gap by 0.3 eV on average."}, "notes": ["Whether the gap is direct is judged in the zone of the magnetic cell, which is twice as large as the crystal's primitive cell and folds its bands.", "Spin–orbit coupling, which is left out, may narrow or close this gap.", "In our tests on 202 insulators with thallium, it took 0.15 eV off the gap in the median, and up to 1.0.", "HSE06 with spin–orbit coupling isn't set up here for magnets.", "The remaining notes are on the crystal's structure and ground state.", "A partly filled 5f shell has several states in r²SCAN, and a calculation can end in one that is up to 0.1 eV per atom above the lowest, with another gap and another ranking of the magnetic orders.", "The ground state's moments on uranium are the spins alone, without the orbital moments that spin–orbit coupling brings. The real moments on uranium, and their order, may be quite different, or they may vanish.", "r²SCAN+rVV10 can choose the wrong magnetic order, or give one to a crystal that really has none."], "structure": {"cell": {"a": 7.641, "b": 4.429, "c": 8.266, "beta": 107.44}, "sites": [["Tl", "1a", 0, 0, 0], ["Tl", "1e", 0.5, 0.5, 0], ["U", "1f", 0, 0.5, 0.5], ["Ge", "1g", 0.5, 0, 0.5], ["Te", "2m", 0.2425, 0, 0.7134], ["Te", "2n", 0.2651, 0.5, 0.2928]], "relaxed_in": "r²SCAN+rVV10", "starting_structure": "a calculated one from the Alexandria database"}, "values": {"band_gap_eV": 0.96, "gap_type": "indirect", "least_direct_gap_eV": 1.34, "band_gap_with_spin_orbit_eV": null}, "ground_state": {"method": "r²SCAN+rVV10", "program": "dft", "energy_above_hull_meV_per_atom": 40, "band_gap_eV": 0.39, "magnetic_order": "antiferromagnetic"}, "run_times": {"this_property": ["HSE06 single point with band energies (16 atoms, 18 k-points, bands at 6 k-points, spin-polarised): 26 min on 16 vCPUs (Intel Xeon).", "HSE06 single point with band energies (16 atoms, 18 k-points, bands at 6 k-points, spin-polarised): 1.8 h on 32 vCPUs (Intel Xeon).", "PBEsol+U single point, 2 runs (16 atoms, 6 k-points, spin-polarised): 25 s to 4.9 min each on 4 vCPUs (Intel Xeon).", "PBEsol+U search for the lowest filling of the orbitals (16 atoms, 6 k-points, spin-polarised, light settings): 10 min on 4 vCPUs (Intel Xeon).", "Together these used 64 vCPU-hours."]}}